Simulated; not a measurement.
{"formula": "Ca2AlTaO6", "space_group": "P2_1/c", "property": "relaxed structure and ground state", "method": {"name": "r²SCAN0", "program": "dft", "in_general": "The crystal is relaxed with density functional theory in a plane-wave PAW code, using r²SCAN0, a hybrid of r²SCAN with a quarter of exact exchange, with spin. DFT starts from a learned potential's guess (PET-MAD or PET-OMat) where that lies near the starting structure, and from the starting structure too where the guess goes far. A few collinear magnetic orders are tried wherever a moment survives, and the relaxation keeps the starting symmetry unless such an order lowers it. All this is at 0 K, for perfectly ordered crystals, without zero-point energy, spin–orbit coupling, a Hubbard U or long-range dispersion forces. Here r²SCAN relaxes each crystal first and searches its magnetic orders. r²SCAN0 then relaxes it again on a coarser k-mesh, and its energy is corrected to the usual mesh by the change that r²SCAN shows between the two. In HSE06, where we tested it, that leaves an error of about 2 meV per atom in an insulator, and up to 20 in a metal. Where both functionals give a crystal no moments and a gap of over 0.15 eV, and r²SCAN shows that the coarser mesh displaces its structure, that is corrected in the same way."}, "structure": {"cell": {"a": 5.339, "b": 5.394, "c": 9.257, "beta": 125.09}, "sites": [["Ca", "4e", 0.2421, 0.0342, 0.7491], ["Al", "2a", 0, 0, 0], ["Ta", "2d", 0.5, 0, 0.5], ["O", "4e", 0.1727, 0.218, 0.4638], ["O", "4e", 0.2454, 0.71, 0.4633], ["O", "4e", 0.3153, 0.0155, 0.2453]], "relaxed_in": "r²SCAN0", "starting_structure": "a calculated one from the Open Quantum Materials Database", "before_relaxation": {"space_group": "P2_1/c", "cell": {"a": 5.363, "b": 5.422, "c": 9.299, "beta": 125.05}, "sites": [["Ca", "4e", 0.2402, 0.0368, 0.7486], ["Al", "2a", 0, 0, 0], ["Ta", "2d", 0.5, 0, 0.5], ["O", "4e", 0.1678, 0.2178, 0.4607], ["O", "4e", 0.2423, 0.7085, 0.4599], ["O", "4e", 0.3206, 0.0173, 0.2447]]}}, "values": {"volume_Å3_per_atom": 10.91, "density_g_per_cm3": 5.85, "formation_energy_eV_per_atom": -3.402, "band_gap_eV": 7.06, "least_direct_gap_eV": 7.14, "magnetic_order": "none"}, "notes_on_the_results": {"notes": ["Relaxed Ca₂AlTaO₆: space group P2_1/c, 20 atoms in the primitive cell, 10.91 Å³ per atom, 5.85 g/cm³", "Neighbours: Ca has 10 O (8 at 2.35 to 2.66 and 2 at 2.99 to 3.02 Å) [2 more O at 3.18 to 3.19 Å]. Al has 6 O (4 at 1.90 and 2 at 1.91 Å) [AlO₆ octahedron]. Ta has 6 O at 1.97 Å [TaO₆ octahedron]. O1 has 1 Al at 1.91 Å, 1 Ta at 1.97 Å (Al–O–Ta 157°) and 3 Ca (1 at 2.37, 1 at 2.59 and 1 at 2.64 Å). O2 has 1 Al at 1.90 Å, 1 Ta at 1.97 Å (Al–O–Ta 157°) and 3 Ca (1 at 2.37, 1 at 2.58 and 1 at 2.66 Å). O3 has 1 Al at 1.90 Å, 1 Ta at 1.97 Å (Al–O–Ta 157°) and 4 Ca (2 at 2.35 to 2.46 and 2 at 2.99 to 3.02 Å). The shortest Ca–Al distance is 3.14 Å, Ca–Ta 3.15 Å, Ca–Ca 3.74 Å and Al–Ta 3.79 Å.", "Formation energy: −3.402 eV per atom, from fcc Ca (space group Fm-3m), fcc Al (space group Fm-3m), bcc Ta (space group Im-3m) and O₂ molecules.", "Magnetism: no moments.", "r²SCAN had relaxed the crystal to 11.06 Å³ per atom.", "Band gap (r²SCAN0): 7.06 eV, indirect, from a point near k = (0.4, 0.39, −0.4) to Γ. The least direct gap is 7.14 eV, at Γ. On this structure r²SCAN's gap is 4.83 eV, and its least direct gap is 4.92 eV. Here k is in the reciprocal axes of the conventional cell."]}, "run_times": {"this_calculation": ["r²SCAN single point, 3 runs (20 atoms): from 8 s (18 k-points) to 43 s (200 k-points) on 4 vCPUs (Intel Xeon), summing to 73 s.", "r²SCAN single point (20 atoms, 200 k-points): 7 s on 16 vCPUs (AMD EPYC).", "r²SCAN relaxation (20 atoms, 36 k-points, 4 steps): 10 s on 4 vCPUs (Intel Xeon 6975P-C).", "r²SCAN0 relaxation (20 atoms, 18 k-points, 5 steps): 30 s on 16 vCPUs (AMD EPYC).", "r²SCAN single point with band energies (20 atoms, 36 k-points, bands at 97 k-points): 6 s on 16 vCPUs (AMD EPYC).", "r²SCAN single point with band energies (20 atoms, 36 k-points, bands at 40 k-points): 19 s on 4 vCPUs (Intel Xeon).", "r²SCAN0 single point with band energies (20 atoms, 24 k-points, bands at 3 k-points): 14 s on 16 vCPUs (AMD EPYC).", "Together these used 22 vCPU-minutes."]}}